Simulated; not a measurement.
{"formula": "Nb3Au", "space_group": "P4/mmm", "property": "relaxed structure and formation energy", "method": {"name": "r²SCAN", "program": "our DFT code", "known_error": "On alloys and other crystals with few anions or none in our tests, it missed measured formation enthalpies by 0.05 eV per atom and volumes by 1.5% on average. Its competing phases and elements may have used any of our builds. Put on one zero, their energies agreed within 0.13 meV per atom in nine of ten, but about one magnetic run in fifty ended in another state."}, "notes": ["A learned potential took the relaxation's first steps, and DFT finished it. No distortion of lower symmetry was looked for, except any that an order of spins or orbitals brings, so the crystal may be unstable against one.", "The values with spin–orbit coupling rest on a further run, with no atom moved. All the others leave it out. In our tests on six compounds, our DFT code and VASP differed by 0.01 eV per atom on average in the coupling's effect on the formation energy.", "The hull is built from a list of measured and predicted phases of these elements, in the same method. Most of those were relaxed by a learned potential and then loosely by DFT, which in a few left the potential's cell as it was.", "In our tests the cohesive energies of 22 transition metals missed by 0.4 eV per atom on average, and a compound carries its elements' errors in proportion.", "The states at the Fermi level are averaged over about 0.1 eV.", "A label such as Nb1 counts that element's sites, in the structure's order.", "The formation energy is relative to bcc Nb and fcc Au."], "values": {"formation_energy_eV_per_atom": -0.09, "energy_above_hull_meV_per_atom": 45, "cohesive_energy_eV_per_atom": 5.77, "band_gap_eV": 0.0, "states_at_fermi_level_per_eV_per_atom": 0.83, "unenhanced_sommerfeld_coefficient_mJ_per_K2_per_mol_of_atoms": 1.96, "density_g_per_cm3": 11.08, "volume_Å3_per_atom": 17.82, "magnetic_order": "none", "formation_energy_with_spin_orbit_eV_per_atom": -0.112, "band_gap_with_spin_orbit_eV": 0.0, "states_at_fermi_level_with_spin_orbit_per_eV_per_atom": 0.82, "dimensions_of_bonding": 3, "is_polar": false, "nearest_neighbours_Å": {"Nb–Nb": 2.81, "Nb–Au": 2.89}, "neighbours": {"Nb1": "12 Nb (8 at 2.81 and 4 at 3.38 Å) and 2 Au at 3.12 Å", "Nb2": "10 Nb at 2.81 to 3.38 Å and 4 Au at 2.89 Å", "Au": "10 Nb (8 at 2.89 and 2 at 3.12 Å) and 4 Au at 3.38 Å"}, "lowest_mixture_of_other_formulas": [{"formula": "Nb13Au3", "space_group": "Pmmm", "share_of_atoms": 0.706, "formation_energy_eV_per_atom": -0.11, "structure_is_by_analogy": true}, {"formula": "Nb3Au2", "space_group": "I4/mmm", "share_of_atoms": 0.294, "formation_energy_eV_per_atom": -0.193, "structure_is_from": "the Materials Project"}], "energy_above_that_mixture_meV_per_atom": 45}, "measured": ["Measured on Nb3Au (A15, Pm-3n): Sommerfeld coefficient 5.71 mJ/(K²·mol of atoms).", "Measured on Nb3Au (phase not stated): band gap 0 eV (a metal, no gap).", "Measured on Nb3Au (Pm-3n): band gap 0 eV (a metal, no gap).", "Measured on Nb3Au (A15, Pm-3n): band gap 0 eV (a metal, no gap).", "Measured on Nb3Au (Pm-3n): volume 17.56 Å³/atom (diffraction).", "Measured on Nb3Au (Pm-3n): volume 17.66 Å³/atom (diffraction)."], "structure": {"cell": {"a": 3.38, "c": 6.242}, "sites": [["Nb", "1a", 0, 0, 0], ["Nb", "2h", 0.5, 0.5, 0.2383], ["Au", "1b", 0, 0, 0.5]], "relaxed_in": "r²SCAN", "before_relaxation": {"source": "a calculated one from the Alexandria database", "space_group": "P4/mmm", "cell": {"a": 3.412, "c": 6.233}, "sites": [["Nb", "1a", 0, 0, 0], ["Nb", "2h", 0.5, 0.5, 0.2379], ["Au", "1b", 0, 0, 0.5]]}}, "notes_on_the_results": {"notes": ["Another structure of this formula, a measured one (COD 1510254) in space group Pm-3n, lies 39 meV per atom below the crystal. That structure has a formation energy of −0.129 eV per atom and 17.8 Å³ per atom, and is listed with 8 atoms in its primitive cell. On its own mesh of k-points, that structure's gap is zero in r²SCAN.", "No lower state came from starting with parallel or opposed spins."]}, "run_times": {"relaxation_and_ground_state": ["The learned potential PET-MAD, first guess at the structure, which DFT may not use (4 atoms): 10 s on 4 vCPUs (Intel Xeon).", "Our DFT code, r²SCAN single point, 12 runs: from 3 s (4 atoms, 432 k-points, light settings) to 17 s (4 atoms, 432 k-points, spin-polarised, light settings) on 4 vCPUs (Intel Xeon), summing to 1.9 min.", "Our DFT code, r²SCAN relaxation (4 atoms, 512 k-points, 6 steps): 20 s on 4 vCPUs (Intel Xeon).", "Our DFT code, r²SCAN relaxation (4 atoms, 3,072 k-points, 6 steps): 6 s on 16 vCPUs (AMD EPYC).", "Our DFT code, r²SCAN single point with band energies (4 atoms, 576 k-points, bands at 269 k-points): 17 s on 4 vCPUs (Intel Xeon).", "Our DFT code, r²SCAN single point with density of states (4 atoms, 2,000 k-points): 13 s on 4 vCPUs (Intel Xeon).", "Our DFT code, r²SCAN+SOC single point with density of states (4 atoms, 2,000 k-points): 11 s on 16 vCPUs (AMD EPYC).", "Together these used 16 vCPU-minutes."]}}